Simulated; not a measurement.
{"formula": "Nd2CuGe2O8", "space_group": "Cm", "property": "magnetic ground state among collinear orders", "method": {"name": "r²SCAN+U (U = 3 eV on Cu)", "program": "our DFT code", "known_error": "It can choose the wrong order, or give one to a crystal that really has none, and on three antiferromagnets of divalent Cu in our tests, r²SCAN with a U made the strongest coupling 1.3 to 1.9 times the measured one. Its competing phases and elements may have used one too. Put on one zero, their energies agreed within 0.13 meV per atom in nine of ten, but about one magnetic run in fifty ended in another state."}, "notes": ["The moments are spins alone, and a site's is that within a sphere whose radius is about 0.4 of its atom's shortest bond.", "A label such as O5 counts that element's sites, in the structure's order.", "Nd is calculated as trivalent, with its 4f electrons held in the core, so their moment and levels are left out. Its PAW file is pslibrary's, regenerated with an added f projector that was set by agreement with VASP.", "In our tests on ten oxides and oxychlorides of divalent Cu, the gap in r²SCAN with a U missed measured ones by 0.4 eV on average, and was from 1.0 too narrow to 0.4 too wide."], "caution": "Some of these results are doubtful; see the notes after them.", "values": {"magnetic_order_without_4f_moments": "antiferromagnetic", "kind_of_order_is_decided_in_this_method": true, "net_moment_without_4f_moments_μB_per_formula_unit": 0.0, "site_moments_without_4f_moments_μB": {"Cu": [0.67, -0.67], "O5": [0.05, -0.05], "O6": [0.07, -0.07], "O8": [0.07, -0.07], "O9": [0.08, -0.08]}, "list_of_orders": [{"order": "spins opposed in all of the Cu–Cu pairs at 5.08 Å, none at 5.15 Å, all at 5.17 Å and all at 6.36 Å", "energy_meV_per_magnetic_atom": -2.5}, {"order": "the ground state's order (spins opposed in all of the Cu–Cu pairs at 5.08 Å, all at 5.15 Å, none at 5.17 Å and all at 6.36 Å)", "energy_meV_per_magnetic_atom": -2.5}, {"order": "spins opposed in half of the Cu–Cu pairs at 5.08 Å, half at 5.15 Å, all at 5.17 Å and all at 6.36 Å", "energy_meV_per_magnetic_atom": -2.5}, {"order": "spins opposed in half of the Cu–Cu pairs at 5.08 Å, half at 5.15 Å, none at 5.17 Å and all at 6.36 Å", "energy_meV_per_magnetic_atom": -2.4}, {"order": "parallel spins", "energy_meV_per_magnetic_atom": 0}]}, "structure": {"cell": {"a": 9.809, "b": 15.372, "c": 5.167, "beta": 120.83}, "sites": [["Nd", "4b", 0, 0.1201, 0], ["Nd", "4b", 0.0018, 0.3791, 0.484], ["Cu", "4b", 0.2086, 0.293, 0.1833], ["Ge", "2a", 0.2449, 0, 0.7819], ["Ge", "2a", 0.739, 0, 0.186], ["Ge", "4b", 0.2589, 0.2105, 0.733], ["O", "2a", 0.0767, 0, 0.8188], ["O", "2a", 0.4094, 0, 0.1481], ["O", "2a", 0.58, 0, 0.8085], ["O", "2a", 0.91, 0, 0.1547], ["O", "4b", 0.0961, 0.2408, 0.3718], ["O", "4b", 0.2325, 0.4065, 0.3815], ["O", "4b", 0.2437, 0.0924, 0.5706], ["O", "4b", 0.2476, 0.1726, 0.0494], ["O", "4b", 0.2536, 0.3254, 0.8842], ["O", "4b", 0.4388, 0.2318, 0.7461]], "relaxed_in": "r²SCAN+U (U = 3 eV on Cu)", "starting_structure": "a calculated one from the Materials Project"}, "ground_state": {"method": "r²SCAN+U", "program": "our DFT code", "energy_above_hull_meV_per_atom": 0}, "notes_on_the_results": {"notes": ["By their coarse meshes of k-points, the list's energies can be several meV off.", "Spins are opposed in all of the Cu–Cu pairs at 5.08 Å and in all at 5.15 Å. The spins form alternating (110) layers, 3.1 to 4.3 Å apart.", "This is the lowest state found from 13 collinear starts. The list's distances and energies, per Cu, are from rougher runs with fewer k-points, on the structure relaxed from parallel spins. With the full k-points, and relaxed only where that promised a gain, this state lies 2.5 meV per Cu below parallel spins. Relaxing this order promised next to no gain, so its structure is the one to which the parallel start relaxed. The order that is lowest in the list has no final run to set against this one, so the pattern of the opposed spins is in doubt. The list leaves out further states, from −2.4 up.", "The electrons with a U may settle in several states, and this is the lowest that a search found in this cell."]}}